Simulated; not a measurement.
{"series": "Core levels after adsorption of the compounds MH3 on bare RuAl(110)", "what_changes": "the central atom M", "about": "These values are gathered from the members' own records, and the series may have further members that aren't given here. A pair of members is compared in the methods that have both. The methods disagree on it if two put it in opposite orders, each by more than any stated margin, and it's otherwise too close to tell if one is within that margin. Signs are counted likewise. A percentage is null where the mean size is within the margin. Agreement between methods doesn't show that they're right.", "quantities": [{"quantity": "shift of the named atom's line from the free molecule's, in eV", "methods_and_checks": ["Plane-wave PAW DFT in VASP 6.6.1, as the difference of total energies with and without a core hole, corrected on a surface for the hole's periodic images. Each functional takes the same structure, which r²SCAN+rVV10 in our DFT code relaxed, mostly from a learned potential's proposal. Each element's binding energies are tied to one measured line, so the functionals' agreement on their size shows little, and it's their changes between members that test them. The runs have a frozen core, and on our test molecules r²SCAN's 2p shifts of Al, Si, P and S were on average 6 to 7% larger than all-electron PySCF's, by up to 0.6 eV, and some metals' were off by as large a share or more. A small shift whose initial- and final-state parts nearly cancel can be off by a larger one. A member with unlike atoms of an element gives the sort that its note names. Unless the quantity names an element, that atom can be of another element from one member to the next, as the one that binds comes first. Outside metals each face has its own zero, its vacuum level, so a change of binding energy between faces includes that of their potentials, and spectra wouldn't show it as it stands. Members can differ in their site and coverage, and their own records have the known errors."], "members": [{"member": "BH3", "note": "1s of B in BH3, bonded to 3 H, and to 2 Ru and Al of the surface; counted from free BH3's B bonded to 3 H; its own record has a doubt; its sort is unchecked against measurements", "r²SCAN": -4.25, "RPBE": -4.45, "PBEsol": -4.28}, {"member": "PH3", "note": "2p3/2 of P in PH3, bonded to 3 H, and to Ru of the surface; counted from free PH3's P bonded to 3 H; its sort is unchecked against measurements", "r²SCAN": -1.71, "RPBE": -1.88, "PBEsol": -1.71}, {"member": "AsH3", "note": "3d5/2 of As in AsH3, bonded to 3 H, and to Ru of the surface; counted from free AsH3's As bonded to 3 H; its sort is unchecked against measurements", "r²SCAN": -1.78, "RPBE": -1.93, "PBEsol": -1.75}], "agreement": {"margin": 0.1, "all methods": {"on_each_member's_sign": {"agree": 3, "disagree": 0}, "on_each_pair's_order": {"agree": 2, "disagree": 0, "too_close_to_tell": 1}}, "RPBE against r²SCAN": {"on_each_member's_sign": {"agree": 3, "disagree": 0}, "on_each_pair's_order": {"agree": 2, "disagree": 0, "too_close_to_tell": 1}, "mean_difference": -0.173, "mean_absolute_difference_as_percent_of_the_mean_size": 6.7, "mean_absolute_difference_in_changes_between_members_as_percent_of_their_mean_size": 2.0}, "PBEsol against r²SCAN": {"on_each_member's_sign": {"agree": 3, "disagree": 0}, "on_each_pair's_order": {"agree": 2, "disagree": 0, "too_close_to_tell": 1}, "mean_difference": 0.0, "mean_absolute_difference_as_percent_of_the_mean_size": 0.8, "mean_absolute_difference_in_changes_between_members_as_percent_of_their_mean_size": 2.4}}}, {"quantity": "shift from the substrate's own line, of a surface atom that the species has changed, in eV", "methods_and_checks": ["Plane-wave PAW DFT in VASP 6.6.1, as the difference of total energies with and without a core hole, corrected on a surface for the hole's periodic images. Each functional takes the same structure, which r²SCAN+rVV10 in our DFT code relaxed, mostly from a learned potential's proposal. Each element's binding energies are tied to one measured line, so the functionals' agreement on their size shows little, and it's their changes between members that test them. The runs have a frozen core, and on our test molecules r²SCAN's 2p shifts of Al, Si, P and S were on average 6 to 7% larger than all-electron PySCF's, by up to 0.6 eV, and some metals' were off by as large a share or more. A small shift whose initial- and final-state parts nearly cancel can be off by a larger one. A member with unlike atoms of an element gives the sort that its note names. Unless the quantity names an element, that atom can be of another element from one member to the next, as the one that binds comes first. Outside metals each face has its own zero, its vacuum level, so a change of binding energy between faces includes that of their potentials, and spectra wouldn't show it as it stands. Members can differ in their site and coverage, and their own records have the known errors."], "members": [{"member": "BH3", "note": "3d5/2 of surface Ru bonded to H, 6 Al and 4 Ru, and to B of the species; its own record has a doubt; its sort is unchecked against measurements", "r²SCAN": 0.39, "RPBE": 0.36, "PBEsol": 0.33}, {"member": "PH3", "note": "3d5/2 of surface Ru bonded to 6 Al and 4 Ru, and to P of the species; its sort is unchecked against measurements", "r²SCAN": 0.28, "RPBE": 0.26, "PBEsol": 0.24}, {"member": "AsH3", "note": "3d5/2 of surface Ru bonded to 6 Al and 4 Ru, and to As of the species; its sort is unchecked against measurements", "r²SCAN": 0.22, "RPBE": 0.2, "PBEsol": 0.19}], "agreement": {"margin": 0.1, "all methods": {"on_each_member's_sign": {"agree": 3, "disagree": 0}, "on_each_pair's_order": {"agree": 1, "disagree": 0, "too_close_to_tell": 2}}, "RPBE against r²SCAN": {"on_each_member's_sign": {"agree": 3, "disagree": 0}, "on_each_pair's_order": {"agree": 1, "disagree": 0, "too_close_to_tell": 2}, "mean_difference": -0.0233, "mean_absolute_difference_as_percent_of_the_mean_size": 7.9, "mean_absolute_difference_in_changes_between_members_as_percent_of_their_mean_size": 5.9}, "PBEsol against r²SCAN": {"on_each_member's_sign": {"agree": 3, "disagree": 0}, "on_each_pair's_order": {"agree": 1, "disagree": 0, "too_close_to_tell": 2}, "mean_difference": -0.0433, "mean_absolute_difference_as_percent_of_the_mean_size": 14.6, "mean_absolute_difference_in_changes_between_members_as_percent_of_their_mean_size": 17.6}}}]}